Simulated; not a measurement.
{"formula": "BaAg2SiTe3S", "space_group": "Cm", "property": "band gap", "method": {"name": "HSE06, without phonons or spin–orbit coupling, but for the values that name the coupling", "program": "dft", "known_error": "In our tests on 80 compounds of Cu or Ag, HSE06 missed the measured gap by 0.35 eV on average, and was usually too narrow."}, "notes": ["The change that spin–orbit coupling makes to the gap is from HSE06 made self-consistent with it.", "Coordinates of k are in the reciprocal axes of the conventional cell."], "structure": {"cell": {"a": 8.87, "b": 10.448, "c": 6.552, "beta": 129.08}, "sites": [["Ag", "4b", 0, 0.24, 0], ["Ba", "2a", 0.4491, 0, 0.4528], ["Si", "2a", -0.0065, 0, 0.5405], ["Te", "2a", 0.6488, 0, 0.1205], ["Te", "4b", 0.1441, 0.1975, 0.5181], ["S", "2a", 0.0182, 0, 0.8829]], "relaxed_in": "r²SCAN+rVV10", "starting_structure": "a calculated one from the Open Quantum Materials Database"}, "values": {"band_gap_eV": 1.27, "gap_type": "direct", "valence_top_at": "zone-boundary point k = (1, 0, −0.5)", "conduction_bottom_at": "zone-boundary point k = (1, 0, −0.5)", "least_direct_gap_eV": 1.27, "band_gap_with_spin_orbit_eV": 1.27, "least_direct_gap_with_spin_orbit_eV": 1.27}, "ground_state": {"method": "r²SCAN+rVV10", "program": "dft", "energy_above_hull_meV_per_atom": 59, "band_gap_eV": 0.82, "band_gap_with_spin_orbit_eV": 0.82, "magnetic_order": "none"}, "run_times": {"this_property": ["HSE06 single point with band energies (8 atoms, 60 k-points, bands at 3 k-points): 41 s on 16 vCPUs (AMD EPYC).", "HSE06 single point (8 atoms, 60 k-points): 54 s on 16 vCPUs (AMD EPYC).", "HSE06 single point (8 atoms, 16 k-points): 8 s on 16 vCPUs (AMD EPYC).", "HSE06+SOC single point (8 atoms, 16 k-points): 58 s on 16 vCPUs (AMD EPYC).", "Together these used 43 vCPU-minutes."]}}